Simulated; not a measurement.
{"formula": "ZrCl", "space_group": "P-3m1", "property": "one free layer's structure and bands, and the energy to peel it off the crystal", "method": {"name": "r²SCAN+rVV10", "program": "dft", "known_error": "Layers with moments or a Hubbard U are all but untested against measurement, and in our tests of r²SCAN+rVV10 on others its exfoliation energies lay within the wide scatter of measurements for three crystals and 35% under the one measurement for a fourth, and of gapless layers only graphene has been compared, whose work function it put 0.3 eV too low."}, "notes": ["The layer's values leave out spin–orbit coupling.", "The free layer keeps the order of spins that it has within the crystal, and no other was tried.", "Without a Hubbard U, r²SCAN can turn an insulating oxide or halide with moments into a metal, so the real layer may have a gap.", "The shortest contact between the crystal's layers is Cl–Cl.", "The layer was relaxed with about 14 Å of vacuum between its images, keeping its symmetry, and wasn't tested for distortions or unstable vibrations. Its cell is converged to about 0.3% by its stress, with any steps made between relaxations in fixed cells.", "The space group and the ground state are the bulk crystal's, as are the sizes of the errors in the later notes, though their warnings about the method hold for the layer too.", "The remaining notes are on the crystal's structure and ground state.", "Without a U, r²SCAN+rVV10 can turn an insulating oxide or halide with moments into a metal.", "r²SCAN+rVV10 can give a metal moments that are too large, or that the real one lacks, and can choose the wrong order."], "caution": "The crystal's structure or ground state is in some doubt; see the notes after the results.", "values": {"exfoliation_energy_meV_per_Å2": 17.5, "exfoliation_energy_meV_per_atom": 42, "layer_band_gap_eV": 0.0, "layer_states_at_fermi_level_per_eV_per_atom": 0.4, "layer_work_function_eV": 4.54, "layer_magnetic_order": "ferromagnetic", "layer_net_moment_μB_per_formula_unit": 0.14, "layer_thickness_between_outermost_nuclei_Å": 6.1, "layer_strain_when_freed_percent": 0.0, "layer_spacing_in_the_crystal_Å": 9.19, "shortest_contact_between_layers_Å": 3.64}, "structure": {"free_layer": {"layer_group_in_its_standard_setting": "p-3m1", "cell": {"a": 3.334, "b": 3.334, "gamma": 120.0}, "columns": ["element", "x", "y", "height_Å"], "atoms": [["Zr", 0.3333, 0.6667, -1.253], ["Zr", 0.6667, 0.3333, 1.253], ["Cl", 0.6667, 0.3333, -3.052], ["Cl", 0.3333, 0.6667, 3.052]], "relaxed_in": "r²SCAN+rVV10"}, "bulk_crystal": {"cell": {"a": 3.334, "c": 9.194}, "sites": [["Zr", "2d", "1/3", "2/3", 0.1363], ["Cl", "2d", "1/3", "2/3", 0.6683]], "relaxed_in": "r²SCAN+rVV10", "starting_structure": "a calculated one from the Materials Project"}}, "ground_state": {"method": "r²SCAN+rVV10", "program": "dft", "energy_above_hull_meV_per_atom": 74, "magnetic_order": "ferromagnetic", "kind_of_order_is_decided_in_this_method": false}, "notes_on_the_results": {"notes": ["The remaining notes are on the crystal's structure and ground state.", "The crystal lies 74 meV per atom above another structure of this formula, one from the Materials Project in space group R-3m.", "The magnetic order is undecided, since the lowest states are too close to rank with confidence."]}, "run_times": {"this_property": ["r²SCAN+rVV10 single point, 4 runs (4 atoms, 2,312 k-points, spin-polarised): 10 to 26 s each on 16 vCPUs (AMD EPYC), summing to 63 s.", "r²SCAN+rVV10 single point, 2 runs (4 atoms, 289 k-points, spin-polarised, cell with vacuum): 11 to 12 s each on 4 vCPUs (AMD EPYC).", "r²SCAN+rVV10 relaxation in a fixed cell (4 atoms, 289 k-points, spin-polarised, cell with vacuum, 3 steps): 8 s on 16 vCPUs (AMD EPYC).", "r²SCAN+rVV10 single point with band energies (4 atoms, 289 k-points, bands at 172 k-points, spin-polarised, cell with vacuum): 10 s on 16 vCPUs (AMD EPYC).", "Together these used 23 vCPU-minutes."]}}